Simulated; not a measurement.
{"formula": "LaAlSi", "space_group": "I4_1md", "property": "optical response and colour of a metal", "method": {"name": "r²SCAN", "program": "dft", "known_error": "In our tests on 21 metals, its reflectance near 633 nm missed the measured one by 4 percentage points in the median, but by 19 to 28 in copper, TiN and AuAl₂, and in an earlier test by 38 in VN."}, "notes": ["The spectrum is that of independent particles, without local fields or spin–orbit coupling. The free electrons' damping isn't calculated, but taken as 0.1 eV. The transitions between bands are smeared by 0.1 eV, and their lifetimes, which would smooth peaks and dips, are left out.", "A reflectance is a flat surface's at normal incidence, and the colour is that of its mirror reflection in daylight. They and ε are means over polarisations. The film is free-standing and has that mean ε, and the sunlight is AM1.5G. The sphere is far smaller than the wavelength, and a value for a range is a mean over photon energy. The dip is the lowest clear local minimum from 390 to 750 nm, and its place is only rough.", "r²SCAN misplaces the f levels of La, so the transitions from or to them are unreliable.", "The lowest plasmon is taken as the first energy at which ε₁ rises through zero with an ε₂ under 2, or under 5 if that zero is sharp. The strongest peak of energy loss can lie far higher. Over 8 eV ε₁ often grazes zero, so the plasmon can be many eV wide, and another zero could have counted. Its energy hasn't been tested against measurement."], "structure": {"cell": {"a": 4.338, "c": 14.659}, "sites": [["La", "4a", 0, 0, 0], ["Al", "4a", 0, 0, 0.4167], ["Si", "4a", 0, 0, 0.5836]], "relaxed_in": "r²SCAN", "starting_structure": "a calculated one from the Materials Project"}, "values": {"unscreened_plasma_energy_of_free_electrons_eV": 1.55, "least_unscreened_plasma_energy_over_polarisations_eV": 1.41, "polarisation_of_plasmon_and_onset": "across c", "lowest_plasmon_eV": 13.94, "interband_onset_eV": null, "reflectance_percent": {"450 nm": 44, "550 nm": 45, "633 nm": 51, "650 nm": 53}, "permittivity_at_633_nm": {"ε1": -1.0, "ε2": 15}, "dip_in_reflectance": {"wavelength_nm": 510, "reflectance_percent": 42}, "interband_ε2": {"0.5 eV": 82, "0.75 eV": 45, "1 eV": 30, "1.25 eV": 29, "1.5 eV": 24, "2 eV": 14, "3 eV": 14, "5 eV": 8.6}, "plasmonic_quality_−ε1/ε2_at_633_nm": 0.07, "colour_CIELAB": {"L*": 73, "a*": 4, "b*": 1, "C*": 4}, "sunlight_absorbed_by_an_opaque_piece_percent": 47, "daylight_through_a_10_nm_film_percent": 32, "width_of_hyperbolic_range_eV": 0.0, "absorption_of_a_small_sphere_in_water_um2_per_um3": {"400 to 700 nm": 15, "700 to 1350 nm": 5.4}, "mean_interband_ε2_from_800_to_2500_nm": 38}, "measured": ["Measured: plasma energy 1.49 eV (single crystal, 295 K, infrared reflectivity)."], "ground_state": {"method": "r²SCAN", "program": "dft", "energy_above_hull_meV_per_atom": 0, "magnetic_order": "none"}, "notes_on_the_results": {"notes": ["The free electrons' plasma energy is 1.55 eV (1.6 across c and 1.4 along c). The plasmon is given for light polarised across c, where the crystal conducts best. That polarisation's ε₁ first rises through zero at 0.93 eV, but with an ε₂ of 30 that is too damped to count as a plasmon. The lowest zero that is sharp, or has little loss, is the plasmon at 13.94 eV.", "Up to 8 eV, the mean ε₂ of the transitions between bands has a local peak of 16 at 3.3 eV. For light polarised across c, the ε₂ of the transitions between bands is already over 1 at 0.3 eV, the lowest energy that is looked at, so no onset is given. A clear window, in which it stays under 1 just above the plasmon, is looked for only where the plasmon lies under 5 eV.", "At 633 nm, by axis, ε is −2.8 + 16i across c and 2.5 + 15i along c. Depending on the polarisation, it reflects 54% across c and 46% along c, a contrast of 7 points by the unrounded values.", "The absorption of a small sphere of it in water has no strong, clear peak between 0.5 and 5 eV, but rises to 60 μm² per μm³ by 5 eV. The sphere's plasmon needs ε₁ near −3.5 and a small ε₂.", "From 1.61 eV to 2.15 eV, ε₁ is negative for one polarisation and positive for another, and that is the widest of several such stretches. But to count as hyperbolic it has to be larger in size than ε₂ in both, and no such range is 0.05 eV wide. Within that stretch it comes nearest at 1.97 eV, where ε is −2.6 + 15i across c and 2.7 + 15i along c."]}, "run_times": {"this_property": ["r²SCAN single point with independent-particle optics (6 atoms, 400 k-points, 64 empty bands): 28 min on 4 vCPUs (AMD EPYC)."]}}